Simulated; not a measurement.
{"material": "amorphous Zr₀.₆Al₀.₄O₁.₈ on GaN", "family": "amorphous insulators on GaN and silicon carbide", "design": {"channel": "GaN", "host": "Zr", "guest": "Al", "share": 0.4, "nitrogen": 0}, "what": "one periodic stack of amorphous Zr₀.₆Al₀.₄O₁.₈ and GaN(0001), with two interfaces", "formula": "Al16Ga120Zr24H18N120O81", "method": "Quenched from the melt with the learned potential PET-MAD, and partly relaxed in r²SCAN with the channel's inner planes held. The barriers use this stack's line-up, HSE06 edges for the channel, and dielectric-dependent PBE0 edges for the vibrating glass. The channel is two mirrored halves, whose backs are capped with hydrogen and face each other across a gap.", "check_against_measurements": {"summary": "Barriers for holes were compared with 18 photoemission values from three groups, mostly of simple oxides on GaN. A change of insulator within one group's values was 0.63 eV off, against 1.03 eV for predicting no change, but among the metal oxides alone it was hardly better than predicting no change. Barriers for electrons failed the same check (1.6 eV off, no better than no change), and oxynitrides, the interface's own dipole and the other properties are unchecked.", "properties": {"barrier for holes": {"bar": "missed, with an error in a change of 0.63 eV, where 0.5 was allowed and predicting no change gives 1.03", "least_change_taken_as_resolved": "0.65 eV"}}, "failed": {"barrier for electrons": "an error in a change of 1.63 eV, against a bar of 0.50 and 1.60 for predicting no change"}}, "known_limit": "Against 12 measured cases on GaN and SiC, ten of this method's conduction edges were within about 0.8 eV, as often high as low. MgO's was about 3 eV too low, and that of an oxide of Al and Ti 1.5 eV too high. So a change in the barrier for electrons between insulators was no better than predicting none.", "caveats": ["By our own rule, a cell is partly crystallised if its cations' strongest Bragg peak is over half a perfect crystal's. Glassy ones have 0.15 to 0.4 of it, and some lie between.", "The hybrid's gaps of these glasses can miss those of real films by about 2 eV either way. Silica's is 9.9 eV against a measured 8.9 (Afanas'ev and Stesmans, 2000), and MgO's barriers on GaN are 2.3 eV for holes and 0.1 for electrons, against a measured 1.2 and 2.8 (Supardan and colleagues, 2019)."], "against_photoemission": "This very pair wasn't compared. In the check's ZrO₂ on GaN, the insulator's conduction edge over the channel's valence edge is 0.32 eV below one group's measured value, and the barrier for holes is 0.75 eV above one group's measured value. This design may miss by another amount.", "quench_ps": 13.8, "partly_crystallised": false, "strongest_bragg_peak_of_the_cations": 0.4, "barriers_ev": {"electrons": 1.843, "holes": 1.084}, "r2scan_gap_at_one_k_point_ev": 2.362, "largest_force_left_ev_angstrom": 0.098, "structure_from_learned_potential": {"lattice_angstrom": [[9.567, 5.524, 0.0], [-9.567, 5.524, 0.0], [0.0, 0.0, 44.939]], "sites_fractional": [["Ga", 0.0115, 0.5077, 0.6222], ["Ga", 0.1693, 0.8355, 0.6241], ["Ga", 0.0034, 0.9953, 0.6224], ["Ga", 0.1685, 0.3338, 0.6245], ["Ga", 0.3416, 0.6746, 0.625], ["Ga", 0.3406, 0.1733, 0.6247], ["Ga", 0.5135, 0.504, 0.6251], ["Ga", 0.6683, 0.8316, 0.6247], ["Ga", 0.5059, 0.0021, 0.6245], ["Ga", 0.6687, 0.3318, 0.6251], ["Ga", 0.8337, 0.6666, 0.6244], ["Ga", 0.8343, 0.1635, 0.6248], ["N", 0.176, 0.674, 0.6089], ["N", 0.3375, 0.0029, 0.6115], ["N", 0.171, 0.1674, 0.6104], ["N", 0.3398, 0.5026, 0.6129], ["N", 0.504, 0.8377, 0.6091], ["N", 0.5048, 0.3329, 0.6091], ["N", 0.6725, 0.6697, 0.609], ["N", 0.8373, 0.999, 0.61], ["N", 0.6706, 0.1663, 0.6102], ["N", 0.8366, 0.4993, 0.6108], ["N", 0.0036, 0.8312, 0.6091], ["N", 0.0011, 0.3337, 0.6104], ["Ga", 0.1684, 0.6682, 0.5661], ["Ga", 0.3342, 0.0005, 0.5672], ["Ga", 0.1676, 0.1669, 0.5667], ["Ga", 0.3348, 0.5008, 0.5676], ["Ga", 0.5006, 0.834, 0.5665], ["Ga", 0.5008, 0.3332, 0.5664], ["Ga", 0.6675, 0.6673, 0.5664], ["Ga", 0.833, 0.9994, 0.5667], ["Ga", 0.6672, 0.1667, 0.5668], ["Ga", 0.8331, 0.4997, 0.567], ["Ga", 0.0002, 0.8325, 0.5661], ["Ga", 0.9996, 0.3328, 0.5667], ["N", 0.0, 0.5, 0.5523], ["N", 0.1667, 0.8333, 0.5523], ["N", 0.0, 0.0, 0.5523], ["N", 0.1667, 0.3333, 0.5523], ["N", 0.3333, 0.6667, 0.5523], ["N", 0.3333, 0.1667, 0.5523], ["N", 0.5, 0.5, 0.5523], ["N", 0.6667, 0.8333, 0.5523], ["N", 0.5, 0.0, 0.5523], ["N", 0.6667, 0.3333, 0.5523], ["N", 0.8333, 0.6667, 0.5523], ["N", 0.8333, 0.1667, 0.5523], ["Ga", 0.0, 0.5, 0.5088], ["Ga", 0.1667, 0.8333, 0.5088], ["Ga", 0.0, 0.0, 0.5088], ["Ga", 0.1667, 0.3333, 0.5088], ["Ga", 0.3333, 0.6667, 0.5088], ["Ga", 0.3333, 0.1667, 0.5088], ["Ga", 0.5, 0.5, 0.5088], ["Ga", 0.6667, 0.8333, 0.5088], ["Ga", 0.5, 0.0, 0.5088], ["Ga", 0.6667, 0.3333, 0.5088], ["Ga", 0.8333, 0.6667, 0.5088], ["Ga", 0.8333, 0.1667, 0.5088], ["N", 0.1667, 0.6667, 0.4945], ["N", 0.3333, 1.0, 0.4945], ["N", 0.1667, 0.1667, 0.4945], ["N", 0.3333, 0.5, 0.4945], ["N", 0.5, 0.8333, 0.4945], ["N", 0.5, 0.3333, 0.4945], ["N", 0.6667, 0.6667, 0.4945], ["N", 0.8333, 1.0, 0.4945], ["N", 0.6667, 0.1667, 0.4945], ["N", 0.8333, 0.5, 0.4945], ["N", 0.0, 0.8333, 0.4945], ["N", 1.0, 0.3333, 0.4945], ["Ga", 0.1667, 0.6667, 0.451], ["Ga", 0.3333, 1.0, 0.451], ["Ga", 0.1667, 0.1667, 0.451], ["Ga", 0.3333, 0.5, 0.451], ["Ga", 0.5, 0.8333, 0.451], ["Ga", 0.5, 0.3333, 0.451], ["Ga", 0.6667, 0.6667, 0.451], ["Ga", 0.8333, 1.0, 0.451], ["Ga", 0.6667, 0.1667, 0.451], ["Ga", 0.8333, 0.5, 0.451], ["Ga", 0.0, 0.8333, 0.451], ["Ga", 1.0, 0.3333, 0.451], ["N", 0.0, 0.5, 0.4367], ["N", 0.1667, 0.8333, 0.4367], ["N", 0.0, 0.0, 0.4367], ["N", 0.1667, 0.3333, 0.4367], ["N", 0.3333, 0.6667, 0.4367], ["N", 0.3333, 0.1667, 0.4367], ["N", 0.5, 0.5, 0.4367], ["N", 0.6667, 0.8333, 0.4367], ["N", 0.5, 0.0, 0.4367], ["N", 0.6667, 0.3333, 0.4367], ["N", 0.8333, 0.6667, 0.4367], ["N", 0.8333, 0.1667, 0.4367], ["Ga", 0.0, 0.5, 0.3932], ["Ga", 0.1667, 0.8333, 0.3932], ["Ga", 0.0, 0.0, 0.3932], ["Ga", 0.1667, 0.3333, 0.3932], ["Ga", 0.3333, 0.6667, 0.3932], ["Ga", 0.3333, 0.1667, 0.3932], ["Ga", 0.5, 0.5, 0.3932], ["Ga", 0.6667, 0.8333, 0.3932], ["Ga", 0.5, 0.0, 0.3932], ["Ga", 0.6667, 0.3333, 0.3932], ["Ga", 0.8333, 0.6667, 0.3932], ["Ga", 0.8333, 0.1667, 0.3932], ["N", 0.1667, 0.6667, 0.3789], ["N", 0.3333, 1.0, 0.3789], ["N", 0.1667, 0.1667, 0.3789], ["N", 0.3333, 0.5, 0.3789], ["N", 0.5, 0.8333, 0.3789], ["N", 0.5, 0.3333, 0.3789], ["N", 0.6667, 0.6667, 0.3789], ["N", 0.8333, 1.0, 0.3789], ["N", 0.6667, 0.1667, 0.3789], ["N", 0.8333, 0.5, 0.3789], ["N", 0.0, 0.8333, 0.3789], ["N", 1.0, 0.3333, 0.3789], ["H", 0.3333, 1.0, 0.3562], ["H", 0.1667, 0.1667, 0.3562], ["H", 0.3333, 0.5, 0.3562], ["H", 0.5, 0.8333, 0.3562], ["H", 0.6667, 0.6667, 0.3562], ["H", 0.6667, 0.1667, 0.3562], ["H", 0.8333, 0.5, 0.3562], ["H", 0.0, 0.8333, 0.3562], ["H", 1.0, 0.3333, 0.3562], ["Ga", 0.9996, 0.4977, 0.0028], ["Ga", 0.1637, 0.8263, 0.9985], ["Ga", 0.0003, 0.996, 0.9999], ["Ga", 0.1638, 0.3277, 0.9993], ["Ga", 0.3345, 0.66, 0.0005], ["Ga", 0.3278, 0.1741, 0.9989], ["Ga", 0.5079, 0.5014, 0.9998], ["Ga", 0.67, 0.8381, 0.9974], ["Ga", 0.4949, 0.9938, 0.9967], ["Ga", 0.6677, 0.3302, 0.0084], ["Ga", 0.8326, 0.6645, 0.9994], ["Ga", 0.8355, 0.1664, 0.0017], ["N", 0.1683, 0.6639, 0.0151], ["N", 0.3302, 0.0022, 0.0111], ["N", 0.1594, 0.1624, 0.0154], ["N", 0.3359, 0.4936, 0.0138], ["N", 0.502, 0.8332, 0.0135], ["N", 0.5022, 0.3329, 0.015], ["N", 0.6708, 0.6721, 0.0136], ["N", 0.8347, 0.9996, 0.0145], ["N", 0.6612, 0.1594, 0.0139], ["N", 0.8313, 0.5003, 0.0157], ["N", 0.9998, 0.8268, 0.014], ["N", 0.0001, 0.3321, 0.0158], ["Ga", 0.1677, 0.6672, 0.058], ["Ga", 0.333, 0.0005, 0.0562], ["Ga", 0.1651, 0.166, 0.0579], ["Ga", 0.3333, 0.4988, 0.0573], ["Ga", 0.5011, 0.8335, 0.0569], ["Ga", 0.4983, 0.3334, 0.0587], ["Ga", 0.6676, 0.6684, 0.0572], ["Ga", 0.8337, 0.999, 0.0575], ["Ga", 0.6655, 0.1632, 0.0584], ["Ga", 0.8346, 0.5023, 0.0592], ["Ga", 0.0004, 0.8327, 0.0574], ["Ga", 0.0008, 0.333, 0.0584], ["N", 0.0, 0.5, 0.072], ["N", 0.1667, 0.8333, 0.072], ["N", 0.0, 0.0, 0.072], ["N", 0.1667, 0.3333, 0.072], ["N", 0.3333, 0.6667, 0.072], ["N", 0.3333, 0.1667, 0.072], ["N", 0.5, 0.5, 0.072], ["N", 0.6667, 0.8333, 0.072], ["N", 0.5, 0.0, 0.072], ["N", 0.6667, 0.3333, 0.072], ["N", 0.8333, 0.6667, 0.072], ["N", 0.8333, 0.1667, 0.072], ["Ga", 0.0, 0.5, 0.1156], ["Ga", 0.1667, 0.8333, 0.1156], ["Ga", 0.0, 0.0, 0.1156], ["Ga", 0.1667, 0.3333, 0.1156], ["Ga", 0.3333, 0.6667, 0.1156], ["Ga", 0.3333, 0.1667, 0.1156], ["Ga", 0.5, 0.5, 0.1156], ["Ga", 0.6667, 0.8333, 0.1156], ["Ga", 0.5, 0.0, 0.1156], ["Ga", 0.6667, 0.3333, 0.1156], ["Ga", 0.8333, 0.6667, 0.1156], ["Ga", 0.8333, 0.1667, 0.1156], ["N", 0.1667, 0.6667, 0.1298], ["N", 0.3333, 1.0, 0.1298], ["N", 0.1667, 0.1667, 0.1298], ["N", 0.3333, 0.5, 0.1298], ["N", 0.5, 0.8333, 0.1298], ["N", 0.5, 0.3333, 0.1298], ["N", 0.6667, 0.6667, 0.1298], ["N", 0.8333, 1.0, 0.1298], ["N", 0.6667, 0.1667, 0.1298], ["N", 0.8333, 0.5, 0.1298], ["N", 0.0, 0.8333, 0.1298], ["N", 1.0, 0.3333, 0.1298], ["Ga", 0.1667, 0.6667, 0.1734], ["Ga", 0.3333, 1.0, 0.1734], ["Ga", 0.1667, 0.1667, 0.1734], ["Ga", 0.3333, 0.5, 0.1734], ["Ga", 0.5, 0.8333, 0.1734], ["Ga", 0.5, 0.3333, 0.1734], ["Ga", 0.6667, 0.6667, 0.1734], ["Ga", 0.8333, 1.0, 0.1734], ["Ga", 0.6667, 0.1667, 0.1734], ["Ga", 0.8333, 0.5, 0.1734], ["Ga", 0.0, 0.8333, 0.1734], ["Ga", 1.0, 0.3333, 0.1734], ["N", 0.0, 0.5, 0.1876], ["N", 0.1667, 0.8333, 0.1876], ["N", 0.0, 0.0, 0.1876], ["N", 0.1667, 0.3333, 0.1876], ["N", 0.3333, 0.6667, 0.1876], ["N", 0.3333, 0.1667, 0.1876], ["N", 0.5, 0.5, 0.1876], ["N", 0.6667, 0.8333, 0.1876], ["N", 0.5, 0.0, 0.1876], ["N", 0.6667, 0.3333, 0.1876], ["N", 0.8333, 0.6667, 0.1876], ["N", 0.8333, 0.1667, 0.1876], ["Ga", 0.0, 0.5, 0.2312], ["Ga", 0.1667, 0.8333, 0.2312], ["Ga", 0.0, 0.0, 0.2312], ["Ga", 0.1667, 0.3333, 0.2312], ["Ga", 0.3333, 0.6667, 0.2312], ["Ga", 0.3333, 0.1667, 0.2312], ["Ga", 0.5, 0.5, 0.2312], ["Ga", 0.6667, 0.8333, 0.2312], ["Ga", 0.5, 0.0, 0.2312], ["Ga", 0.6667, 0.3333, 0.2312], ["Ga", 0.8333, 0.6667, 0.2312], ["Ga", 0.8333, 0.1667, 0.2312], ["N", 0.1667, 0.6667, 0.2454], ["N", 0.3333, 1.0, 0.2454], ["N", 0.1667, 0.1667, 0.2454], ["N", 0.3333, 0.5, 0.2454], ["N", 0.5, 0.8333, 0.2454], ["N", 0.5, 0.3333, 0.2454], ["N", 0.6667, 0.6667, 0.2454], ["N", 0.8333, 1.0, 0.2454], ["N", 0.6667, 0.1667, 0.2454], ["N", 0.8333, 0.5, 0.2454], ["N", 0.0, 0.8333, 0.2454], ["N", 1.0, 0.3333, 0.2454], ["H", 0.3333, 1.0, 0.2681], ["H", 0.1667, 0.1667, 0.2681], ["H", 0.3333, 0.5, 0.2681], ["H", 0.5, 0.8333, 0.2681], ["H", 0.6667, 0.6667, 0.2681], ["H", 0.6667, 0.1667, 0.2681], ["H", 0.8333, 0.5, 0.2681], ["H", 0.0, 0.8333, 0.2681], ["H", 1.0, 0.3333, 0.2681], ["Zr", 0.8681, 0.4834, 0.6857], ["O", 0.1509, 0.5176, 0.8607], ["O", 0.3717, 0.5768, 0.9057], ["O", 0.4906, 0.3739, 0.7471], ["Zr", 0.5139, 0.3713, 0.6953], ["O", 0.1412, 0.5577, 0.772], ["O", 0.9873, 0.2068, 0.8526], ["O", 0.1376, 0.3569, 0.959], ["O", 0.8358, 0.1886, 0.9615], ["O", 0.348, 0.0535, 0.8804], ["O", 0.229, 0.3019, 0.9033], ["Al", 0.1857, 0.6951, 0.686], ["O", 0.6102, 0.9253, 0.7142], ["O", 0.5711, 0.5308, 0.8011], ["Zr", 0.3723, 0.2617, 0.8789], ["O", 0.0114, 0.4058, 0.8122], ["Al", 0.5118, 0.8417, 0.681], ["O", 0.1261, 0.2965, 0.6643], ["Zr", 0.1931, 0.3978, 0.7076], ["O", 0.4796, 0.9598, 0.9557], ["O", 0.9043, 0.759, 0.7808], ["O", 0.9898, 0.2112, 0.7724], ["O", 0.6419, 0.1449, 0.9009], ["Al", 0.2376, 0.6055, 0.8934], ["O", 0.6316, 0.7815, 0.7865], ["Al", 0.7166, 0.3237, 0.8856], ["O", 0.1248, 0.0214, 0.78], ["O", 0.002, 0.7888, 0.904], ["O", 0.703, 0.0551, 0.8016], ["O", 0.8473, 0.3793, 0.8572], ["Zr", 0.1173, 0.9061, 0.8646], ["O", 0.3707, 0.1889, 0.6663], ["Al", 0.8058, 0.1201, 0.7706], ["O", 0.8058, 0.9747, 0.7522], ["Zr", 0.8694, 0.4864, 0.8131], ["Zr", 0.843, 0.6594, 0.7403], ["O", 0.1886, 0.5746, 0.7133], ["O", 0.0021, 0.9833, 0.6646], ["O", 0.4465, 0.6905, 0.7452], ["Zr", 0.7565, 0.727, 0.8133], ["O", 0.6215, 0.7975, 0.663], ["O", 0.8686, 0.6766, 0.6643], ["O", 0.239, 0.3873, 0.7512], ["Al", 0.3293, 0.7967, 0.9452], ["O", 0.3115, 0.8415, 0.7115], ["O", 0.3405, 0.7179, 0.6653], ["Zr", 0.4661, 0.9544, 0.8834], ["O", 0.2911, 0.7831, 0.9057], ["O", 0.8139, 0.487, 0.7698], ["O", 0.4034, 0.7435, 0.8543], ["Zr", 0.3485, 0.0287, 0.6933], ["O", 0.9193, 0.2462, 0.911], ["Al", 0.9935, 0.363, 0.8503], ["O", 0.084, 0.5222, 0.9169], ["O", 0.2381, 0.9424, 0.8263], ["Zr", 0.9872, 0.6261, 0.9306], ["O", 0.8623, 0.9867, 0.9059], ["Zr", 0.278, 0.7226, 0.7506], ["Zr", 0.4519, 0.5216, 0.7658], ["Al", 0.1233, 0.3865, 0.7807], ["O", 0.9699, 0.8494, 0.8334], ["O", 0.0561, 0.6685, 0.8181], ["O", 0.7176, 0.4649, 0.7168], ["O", 0.5453, 0.5263, 0.9594], ["Zr", 0.5453, 0.6758, 0.8796], ["O", 0.189, 0.837, 0.7681], ["Zr", 0.4403, 0.1227, 0.8221], ["O", 0.1651, 0.8508, 0.6675], ["O", 0.5267, 0.0183, 0.8423], ["O", 0.7603, 0.5635, 0.8347], ["O", 0.5302, 0.1828, 0.7133], ["Al", 0.9939, 0.8253, 0.6842], ["O", 0.0447, 0.1755, 0.7133], ["Al", 0.6376, 0.8181, 0.7438], ["O", 0.1625, 0.7761, 0.9583], ["Zr", 0.0297, 0.1654, 0.8903], ["O", 0.8343, 0.6536, 0.9568], ["O", 0.6847, 0.6701, 0.9092], ["O", 0.5166, 0.0035, 0.6675], ["O", 0.3812, 0.4422, 0.6996], ["O", 0.7736, 0.4614, 0.914], ["Al", 0.6496, 0.5132, 0.9285], ["O", 0.8854, 0.3316, 0.7047], ["Al", 0.9893, 0.1299, 0.6766], ["O", 0.8305, 0.1227, 0.6661], ["Al", 0.5686, 0.4239, 0.8328], ["O", 0.381, 0.261, 0.8319], ["O", 0.4848, 0.3729, 0.915], ["Zr", 0.5657, 0.8738, 0.8176], ["O", 0.3417, 0.6566, 0.9602], ["Zr", 0.0112, 0.0426, 0.747], ["O", 0.9989, 0.6721, 0.7098], ["O", 0.2388, 0.058, 0.7245], ["Al", 0.2629, 0.0169, 0.7609], ["Al", 0.0804, 0.8404, 0.8007], ["O", 0.6677, 0.6712, 0.7394], ["O", 0.4956, 0.4939, 0.8606], ["Zr", 0.8579, 0.8392, 0.9332], ["Zr", 0.3408, 0.42, 0.9395], ["O", 0.3188, 0.2659, 0.9661], ["O", 0.1452, 0.0876, 0.8716], ["O", 0.6747, 0.8019, 0.8444], ["O", 0.5758, 0.3049, 0.8636], ["O", 0.5831, 0.8803, 0.9019], ["Zr", 0.6213, 0.3018, 0.7593], ["O", 0.4311, 0.1125, 0.7762], ["O", 0.3781, 0.7839, 0.7949], ["O", 0.9467, 0.867, 0.7201], ["O", 0.95, 0.4721, 0.9634], ["O", 0.0052, 0.9657, 0.9602], ["Zr", 0.7295, 0.0491, 0.9268], ["Zr", 0.227, 0.6191, 0.819], ["O", 0.5846, 0.486, 0.6604], ["O", 0.6979, 0.3117, 0.6658], ["O", 0.0518, 0.5529, 0.6624], ["O", 0.7182, 0.881, 0.9569], ["Zr", 0.703, 0.1526, 0.7001], ["Al", 0.9887, 0.3554, 0.9429], ["O", 0.7196, 0.186, 0.7478], ["O", 0.2879, 0.4862, 0.8027], ["O", 0.6294, 0.3133, 0.8061]]}, "structure_after_r2scan": {"lattice_angstrom": [[9.567, 5.524, 0.0], [-9.567, 5.524, 0.0], [0.0, 0.0, 44.939]], "sites_fractional": [["Ga", 0.0088, 0.5077, 0.6223], ["Ga", 0.1667, 0.8356, 0.6241], ["Ga", 0.0011, 0.9954, 0.6225], ["Ga", 0.1652, 0.3329, 0.6248], ["Ga", 0.3389, 0.6747, 0.6248], ["Ga", 0.3385, 0.1739, 0.6248], ["Ga", 0.5104, 0.5038, 0.6248], ["Ga", 0.6657, 0.8316, 0.6247], ["Ga", 0.5032, 0.0023, 0.6245], ["Ga", 0.6674, 0.3321, 0.625], ["Ga", 0.8318, 0.6667, 0.6241], ["Ga", 0.8315, 0.1632, 0.6248], ["N", 0.1736, 0.6742, 0.609], ["N", 0.3353, 0.0033, 0.6115], ["N", 0.1689, 0.1675, 0.6105], ["N", 0.3366, 0.5022, 0.6129], ["N", 0.5017, 0.8379, 0.6091], ["N", 0.5035, 0.3333, 0.6092], ["N", 0.6702, 0.6697, 0.609], ["N", 0.8352, 0.9992, 0.61], ["N", 0.6685, 0.1663, 0.6102], ["N", 0.8349, 0.4997, 0.6105], ["N", 0.0018, 0.8318, 0.6091], ["N", 0.9987, 0.3339, 0.6104], ["Ga", 0.1682, 0.6683, 0.5661], ["Ga", 0.3339, 0.0005, 0.5672], ["Ga", 0.1674, 0.1669, 0.5668], ["Ga", 0.3343, 0.5007, 0.5677], ["Ga", 0.5004, 0.8342, 0.5665], ["Ga", 0.5007, 0.3332, 0.5665], ["Ga", 0.6673, 0.6674, 0.5664], ["Ga", 0.8329, 0.9994, 0.5667], ["Ga", 0.6669, 0.1666, 0.5668], ["Ga", 0.8329, 0.4998, 0.567], ["Ga", 0.0001, 0.8327, 0.5661], ["Ga", 0.9993, 0.3328, 0.5668], ["N", 0.0, 0.5, 0.5523], ["N", 0.1667, 0.8333, 0.5523], ["N", 0.0, 0.0, 0.5523], ["N", 0.1667, 0.3333, 0.5523], ["N", 0.3333, 0.6667, 0.5523], ["N", 0.3333, 0.1667, 0.5523], ["N", 0.5, 0.5, 0.5523], ["N", 0.6667, 0.8333, 0.5523], ["N", 0.5, 0.0, 0.5523], ["N", 0.6667, 0.3333, 0.5523], ["N", 0.8333, 0.6667, 0.5523], ["N", 0.8333, 0.1667, 0.5523], ["Ga", 0.0, 0.5, 0.5088], ["Ga", 0.1667, 0.8333, 0.5088], ["Ga", 0.0, 0.0, 0.5088], ["Ga", 0.1667, 0.3333, 0.5088], ["Ga", 0.3333, 0.6667, 0.5088], ["Ga", 0.3333, 0.1667, 0.5088], ["Ga", 0.5, 0.5, 0.5088], ["Ga", 0.6667, 0.8333, 0.5088], ["Ga", 0.5, 0.0, 0.5088], ["Ga", 0.6667, 0.3333, 0.5088], ["Ga", 0.8333, 0.6667, 0.5088], ["Ga", 0.8333, 0.1667, 0.5088], ["N", 0.1667, 0.6667, 0.4945], ["N", 0.3333, 1.0, 0.4945], ["N", 0.1667, 0.1667, 0.4945], ["N", 0.3333, 0.5, 0.4945], ["N", 0.5, 0.8333, 0.4945], ["N", 0.5, 0.3333, 0.4945], ["N", 0.6667, 0.6667, 0.4945], ["N", 0.8333, 1.0, 0.4945], ["N", 0.6667, 0.1667, 0.4945], ["N", 0.8333, 0.5, 0.4945], ["N", 0.0, 0.8333, 0.4945], ["N", 1.0, 0.3333, 0.4945], ["Ga", 0.1667, 0.6667, 0.451], ["Ga", 0.3333, 1.0, 0.451], ["Ga", 0.1667, 0.1667, 0.451], ["Ga", 0.3333, 0.5, 0.451], ["Ga", 0.5, 0.8333, 0.451], ["Ga", 0.5, 0.3333, 0.451], ["Ga", 0.6667, 0.6667, 0.451], ["Ga", 0.8333, 1.0, 0.451], ["Ga", 0.6667, 0.1667, 0.451], ["Ga", 0.8333, 0.5, 0.451], ["Ga", 0.0, 0.8333, 0.451], ["Ga", 1.0, 0.3333, 0.451], ["N", 0.0, 0.5, 0.4367], ["N", 0.1667, 0.8333, 0.4367], ["N", 0.0, 0.0, 0.4367], ["N", 0.1667, 0.3333, 0.4367], ["N", 0.3333, 0.6667, 0.4367], ["N", 0.3333, 0.1667, 0.4367], ["N", 0.5, 0.5, 0.4367], ["N", 0.6667, 0.8333, 0.4367], ["N", 0.5, 0.0, 0.4367], ["N", 0.6667, 0.3333, 0.4367], ["N", 0.8333, 0.6667, 0.4367], ["N", 0.8333, 0.1667, 0.4367], ["Ga", 0.0, 0.5, 0.3932], ["Ga", 0.1667, 0.8333, 0.3932], ["Ga", 0.0, 0.0, 0.3932], ["Ga", 0.1667, 0.3333, 0.3932], ["Ga", 0.3333, 0.6667, 0.3932], ["Ga", 0.3333, 0.1667, 0.3932], ["Ga", 0.5, 0.5, 0.3932], ["Ga", 0.6667, 0.8333, 0.3932], ["Ga", 0.5, 0.0, 0.3932], ["Ga", 0.6667, 0.3333, 0.3932], ["Ga", 0.8333, 0.6667, 0.3932], ["Ga", 0.8333, 0.1667, 0.3932], ["N", 0.1667, 0.6667, 0.3789], ["N", 0.3333, 1.0, 0.3789], ["N", 0.1667, 0.1667, 0.3789], ["N", 0.3333, 0.5, 0.3789], ["N", 0.5, 0.8333, 0.3789], ["N", 0.5, 0.3333, 0.3789], ["N", 0.6667, 0.6667, 0.3789], ["N", 0.8333, 1.0, 0.3789], ["N", 0.6667, 0.1667, 0.3789], ["N", 0.8333, 0.5, 0.3789], ["N", 0.0, 0.8333, 0.3789], ["N", 1.0, 0.3333, 0.3789], ["H", 0.3333, 1.0, 0.3562], ["H", 0.1667, 0.1667, 0.3562], ["H", 0.3333, 0.5, 0.3562], ["H", 0.5, 0.8333, 0.3562], ["H", 0.6667, 0.6667, 0.3562], ["H", 0.6667, 0.1667, 0.3562], ["H", 0.8333, 0.5, 0.3562], ["H", 0.0, 0.8333, 0.3562], ["H", 1.0, 0.3333, 0.3562], ["Ga", 0.9965, 0.4978, 0.0026], ["Ga", 0.1611, 0.8267, 0.9986], ["Ga", 0.9981, 0.9963, 0.9997], ["Ga", 0.1613, 0.3273, 0.9988], ["Ga", 0.3321, 0.6606, 0.0003], ["Ga", 0.3253, 0.1756, 0.9986], ["Ga", 0.5052, 0.5021, 0.9994], ["Ga", 0.6675, 0.8386, 0.9976], ["Ga", 0.4924, 0.994, 0.9968], ["Ga", 0.6667, 0.3314, 0.0078], ["Ga", 0.8305, 0.6657, 0.9995], ["Ga", 0.833, 0.1664, 0.0017], ["N", 0.1658, 0.6642, 0.015], ["N", 0.3282, 0.003, 0.011], ["N", 0.1569, 0.1624, 0.0154], ["N", 0.3333, 0.4941, 0.0135], ["N", 0.4995, 0.8333, 0.0135], ["N", 0.5007, 0.3338, 0.0146], ["N", 0.6683, 0.6722, 0.0136], ["N", 0.8328, 0.9998, 0.0145], ["N", 0.6591, 0.1599, 0.0139], ["N", 0.8296, 0.5015, 0.0159], ["N", 0.9982, 0.828, 0.0141], ["N", 0.9981, 0.3326, 0.0157], ["Ga", 0.1674, 0.6671, 0.0579], ["Ga", 0.3326, 0.0006, 0.0561], ["Ga", 0.1646, 0.1662, 0.0579], ["Ga", 0.3328, 0.4988, 0.0571], ["Ga", 0.5007, 0.8334, 0.0569], ["Ga", 0.4981, 0.3335, 0.0584], ["Ga", 0.6673, 0.6684, 0.0571], ["Ga", 0.8335, 0.9991, 0.0575], ["Ga", 0.6652, 0.1634, 0.0583], ["Ga", 0.8344, 0.5023, 0.0591], ["Ga", 0.0003, 0.8329, 0.0574], ["Ga", 0.0007, 0.3331, 0.0582], ["N", 0.0, 0.5, 0.072], ["N", 0.1667, 0.8333, 0.072], ["N", 0.0, 0.0, 0.072], ["N", 0.1667, 0.3333, 0.072], ["N", 0.3333, 0.6667, 0.072], ["N", 0.3333, 0.1667, 0.072], ["N", 0.5, 0.5, 0.072], ["N", 0.6667, 0.8333, 0.072], ["N", 0.5, 0.0, 0.072], ["N", 0.6667, 0.3333, 0.072], ["N", 0.8333, 0.6667, 0.072], ["N", 0.8333, 0.1667, 0.072], ["Ga", 0.0, 0.5, 0.1156], ["Ga", 0.1667, 0.8333, 0.1156], ["Ga", 0.0, 0.0, 0.1156], ["Ga", 0.1667, 0.3333, 0.1156], ["Ga", 0.3333, 0.6667, 0.1156], ["Ga", 0.3333, 0.1667, 0.1156], ["Ga", 0.5, 0.5, 0.1156], ["Ga", 0.6667, 0.8333, 0.1156], ["Ga", 0.5, 0.0, 0.1156], ["Ga", 0.6667, 0.3333, 0.1156], ["Ga", 0.8333, 0.6667, 0.1156], ["Ga", 0.8333, 0.1667, 0.1156], ["N", 0.1667, 0.6667, 0.1298], ["N", 0.3333, 1.0, 0.1298], ["N", 0.1667, 0.1667, 0.1298], ["N", 0.3333, 0.5, 0.1298], ["N", 0.5, 0.8333, 0.1298], ["N", 0.5, 0.3333, 0.1298], ["N", 0.6667, 0.6667, 0.1298], ["N", 0.8333, 1.0, 0.1298], ["N", 0.6667, 0.1667, 0.1298], ["N", 0.8333, 0.5, 0.1298], ["N", 0.0, 0.8333, 0.1298], ["N", 1.0, 0.3333, 0.1298], ["Ga", 0.1667, 0.6667, 0.1734], ["Ga", 0.3333, 1.0, 0.1734], ["Ga", 0.1667, 0.1667, 0.1734], ["Ga", 0.3333, 0.5, 0.1734], ["Ga", 0.5, 0.8333, 0.1734], ["Ga", 0.5, 0.3333, 0.1734], ["Ga", 0.6667, 0.6667, 0.1734], ["Ga", 0.8333, 1.0, 0.1734], ["Ga", 0.6667, 0.1667, 0.1734], ["Ga", 0.8333, 0.5, 0.1734], ["Ga", 0.0, 0.8333, 0.1734], ["Ga", 1.0, 0.3333, 0.1734], ["N", 0.0, 0.5, 0.1876], ["N", 0.1667, 0.8333, 0.1876], ["N", 0.0, 0.0, 0.1876], ["N", 0.1667, 0.3333, 0.1876], ["N", 0.3333, 0.6667, 0.1876], ["N", 0.3333, 0.1667, 0.1876], ["N", 0.5, 0.5, 0.1876], ["N", 0.6667, 0.8333, 0.1876], ["N", 0.5, 0.0, 0.1876], ["N", 0.6667, 0.3333, 0.1876], ["N", 0.8333, 0.6667, 0.1876], ["N", 0.8333, 0.1667, 0.1876], ["Ga", 0.0, 0.5, 0.2312], ["Ga", 0.1667, 0.8333, 0.2312], ["Ga", 0.0, 0.0, 0.2312], ["Ga", 0.1667, 0.3333, 0.2312], ["Ga", 0.3333, 0.6667, 0.2312], ["Ga", 0.3333, 0.1667, 0.2312], ["Ga", 0.5, 0.5, 0.2312], ["Ga", 0.6667, 0.8333, 0.2312], ["Ga", 0.5, 0.0, 0.2312], ["Ga", 0.6667, 0.3333, 0.2312], ["Ga", 0.8333, 0.6667, 0.2312], ["Ga", 0.8333, 0.1667, 0.2312], ["N", 0.1667, 0.6667, 0.2454], ["N", 0.3333, 1.0, 0.2454], ["N", 0.1667, 0.1667, 0.2454], ["N", 0.3333, 0.5, 0.2454], ["N", 0.5, 0.8333, 0.2454], ["N", 0.5, 0.3333, 0.2454], ["N", 0.6667, 0.6667, 0.2454], ["N", 0.8333, 1.0, 0.2454], ["N", 0.6667, 0.1667, 0.2454], ["N", 0.8333, 0.5, 0.2454], ["N", 0.0, 0.8333, 0.2454], ["N", 1.0, 0.3333, 0.2454], ["H", 0.3333, 1.0, 0.2681], ["H", 0.1667, 0.1667, 0.2681], ["H", 0.3333, 0.5, 0.2681], ["H", 0.5, 0.8333, 0.2681], ["H", 0.6667, 0.6667, 0.2681], ["H", 0.6667, 0.1667, 0.2681], ["H", 0.8333, 0.5, 0.2681], ["H", 0.0, 0.8333, 0.2681], ["H", 1.0, 0.3333, 0.2681], ["Zr", 0.8641, 0.4849, 0.6864], ["O", 0.1392, 0.5231, 0.8606], ["O", 0.3608, 0.5782, 0.9055], ["O", 0.4822, 0.376, 0.7474], ["Zr", 0.5044, 0.3738, 0.6957], ["O", 0.1296, 0.558, 0.7718], ["O", 0.9847, 0.2128, 0.8525], ["O", 0.1294, 0.3582, 0.9588], ["O", 0.8286, 0.1875, 0.9616], ["O", 0.3391, 0.0535, 0.8785], ["O", 0.2182, 0.3058, 0.9029], ["Al", 0.1821, 0.6972, 0.6855], ["O", 0.6015, 0.9268, 0.7143], ["O", 0.5585, 0.5317, 0.8017], ["Zr", 0.359, 0.2608, 0.8787], ["O", 0.9995, 0.4071, 0.8123], ["Al", 0.5081, 0.844, 0.6808], ["O", 0.1176, 0.294, 0.6644], ["Zr", 0.1797, 0.3958, 0.708], ["O", 0.4756, 0.9603, 0.9557], ["O", 0.8923, 0.7617, 0.7808], ["O", 0.9801, 0.2122, 0.7725], ["O", 0.6294, 0.1444, 0.9012], ["Al", 0.2262, 0.6063, 0.8935], ["O", 0.6221, 0.7825, 0.7865], ["Al", 0.7047, 0.3224, 0.8858], ["O", 0.1147, 0.0214, 0.78], ["O", 0.9908, 0.7861, 0.904], ["O", 0.6919, 0.056, 0.801], ["O", 0.8355, 0.3783, 0.8575], ["Zr", 0.1052, 0.9031, 0.8646], ["O", 0.3641, 0.189, 0.6663], ["Al", 0.7964, 0.1218, 0.7704], ["O", 0.795, 0.9761, 0.752], ["Zr", 0.8551, 0.4844, 0.8133], ["Zr", 0.8314, 0.6593, 0.7404], ["O", 0.1796, 0.5759, 0.7131], ["O", 0.9966, 0.9819, 0.6646], ["O", 0.4364, 0.6909, 0.7454], ["Zr", 0.7453, 0.7272, 0.8137], ["O", 0.6193, 0.8018, 0.663], ["O", 0.863, 0.6757, 0.664], ["O", 0.229, 0.3889, 0.7516], ["Al", 0.3232, 0.7979, 0.9451], ["O", 0.3043, 0.8423, 0.7114], ["O", 0.3371, 0.7211, 0.6649], ["Zr", 0.4555, 0.9543, 0.8828], ["O", 0.2817, 0.7839, 0.9057], ["O", 0.7996, 0.4869, 0.7702], ["O", 0.3936, 0.7479, 0.8542], ["Zr", 0.3425, 0.0297, 0.6934], ["O", 0.9071, 0.2484, 0.9107], ["Al", 0.9837, 0.3658, 0.8505], ["O", 0.074, 0.5227, 0.917], ["O", 0.2258, 0.9414, 0.826], ["Zr", 0.9785, 0.6276, 0.931], ["O", 0.8505, 0.9881, 0.9063], ["Zr", 0.2673, 0.7229, 0.7506], ["Zr", 0.4406, 0.5225, 0.7663], ["Al", 0.1124, 0.3875, 0.7811], ["O", 0.9585, 0.8494, 0.8337], ["O", 0.0427, 0.6683, 0.8175], ["O", 0.7102, 0.467, 0.7164], ["O", 0.5376, 0.5258, 0.9589], ["Zr", 0.5354, 0.6781, 0.8798], ["O", 0.1764, 0.8362, 0.7678], ["Zr", 0.429, 0.1231, 0.8228], ["O", 0.1592, 0.8501, 0.6674], ["O", 0.5189, 0.0207, 0.842], ["O", 0.7486, 0.5635, 0.8349], ["O", 0.5235, 0.1848, 0.7131], ["Al", 0.9859, 0.8235, 0.6845], ["O", 0.0349, 0.1729, 0.7136], ["Al", 0.6273, 0.8185, 0.7439], ["O", 0.1569, 0.778, 0.9582], ["Zr", 0.0189, 0.1673, 0.8906], ["O", 0.8315, 0.6586, 0.9572], ["O", 0.6756, 0.6709, 0.909], ["O", 0.5115, 0.0055, 0.6674], ["O", 0.3672, 0.4388, 0.6998], ["O", 0.7616, 0.4602, 0.9143], ["Al", 0.6377, 0.5121, 0.9274], ["O", 0.8817, 0.3321, 0.7048], ["Al", 0.9817, 0.1271, 0.6769], ["O", 0.8238, 0.1219, 0.6662], ["Al", 0.5573, 0.4249, 0.8333], ["O", 0.3689, 0.2618, 0.8323], ["O", 0.4726, 0.3719, 0.9147], ["Zr", 0.5548, 0.8754, 0.8172], ["O", 0.3348, 0.657, 0.9599], ["Zr", 0.9995, 0.041, 0.7474], ["O", 0.9897, 0.6739, 0.71], ["O", 0.233, 0.0585, 0.7246], ["Al", 0.2526, 0.0165, 0.7611], ["Al", 0.0683, 0.8407, 0.8006], ["O", 0.6573, 0.6721, 0.739], ["O", 0.4856, 0.4952, 0.8613], ["Zr", 0.849, 0.8406, 0.9333], ["Zr", 0.3314, 0.4214, 0.9392], ["O", 0.3106, 0.2681, 0.9663], ["O", 0.1317, 0.0828, 0.8739], ["O", 0.6619, 0.8017, 0.8444], ["O", 0.5643, 0.3057, 0.8639], ["O", 0.5725, 0.8808, 0.902], ["Zr", 0.6089, 0.2996, 0.7596], ["O", 0.4199, 0.1117, 0.7767], ["O", 0.3676, 0.7871, 0.7947], ["O", 0.9364, 0.8673, 0.7199], ["O", 0.9402, 0.4708, 0.9636], ["O", 0.9981, 0.9683, 0.9598], ["Zr", 0.7174, 0.0492, 0.9271], ["Zr", 0.2153, 0.6231, 0.8189], ["O", 0.5741, 0.4868, 0.6609], ["O", 0.6963, 0.3143, 0.6656], ["O", 0.0464, 0.5547, 0.6623], ["O", 0.7084, 0.8786, 0.9571], ["Zr", 0.6972, 0.1547, 0.6999], ["Al", 0.9784, 0.3547, 0.943], ["O", 0.7117, 0.1887, 0.7476], ["O", 0.2759, 0.4891, 0.8032], ["O", 0.6168, 0.3125, 0.8066]]}, "definitions": "The barrier for holes is the channel's valence edge less the insulator's, and that for electrons is the insulator's conduction edge less the channel's. By our own rule, the glass's valence edge passes over one filled level for every 20 anions, which in oxides usually puts it 0.2 to 0.7 eV under the highest, and with nitrogen can put it further. Its conduction edge passes over up to as many empty levels that are spread over fewer than ten atoms.", "run_times": ["r²SCAN and HSE06 on the channel's crystal (4 atoms): 11 s on 16 vCPUs (Intel Xeon).", "melt, quench and vibrations of the glass with PET-MAD, 6 runs (112 atoms): 2,454 to 3,212 s each on 4 vCPUs (AMD EPYC).", "r²SCAN relaxation of the glass in the DFT code, 6 runs (112 atoms): 98 to 473 s each on 16 vCPUs (AMD EPYC, Intel Xeon).", "levels of the glass in the DFT code, once with HSE06 and twice with dielectric-dependent PBE0, 6 runs (112 atoms): 279 to 484 s each on 16 vCPUs (AMD EPYC, Intel Xeon).", "melt and quench of the insulator on the channel with PET-MAD, 10 runs (289 atoms): 643 to 2,499 s each on 16 vCPUs (AMD EPYC, Intel Xeon).", "r²SCAN relaxation of the stack in the DFT code, 10 runs (379 atoms): 356 to 819 s each on 16 vCPUs (AMD EPYC, Intel Xeon)."]}